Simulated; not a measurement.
{"step": "SiHCl2* → SiHCl* + Cl*", "face": "Rh(211)", "about": "Part of a network of reactions for the thermal atomic layer deposition of Rh on itself. The slab was cut from the crystal at rev-vdW-DF2's lattice (a = 3.811 Å), and is 8.4 Å thick, with its lowest 50% of atoms held. It has (111) terraces three atoms wide, between (100) steps. In rev-vdW-DF2's tests of this slab with Cl, CO and an adatom, a finer k-mesh than the energies' moved an energy of adsorption by up to 0.02 eV (1.3%), a wider cell (where the site was the same) by 0.006 eV (0.4%), and more held layers by 0.03 eV (1.7%), where the percentages are of those energies' mean size. The clean slab has no moment in rev-vdW-DF2, but r²SCAN+rVV10 has a magnetic state that is 2 meV an atom lower, which isn't used.", "method": "Plane-wave PAW DFT in our DFT code. rev-vdW-DF2 made the structures and vibrations, from starts that learned potentials proposed, and r²SCAN+rVV10, optB88-vdW and RPBE are single points on those structures. optB88-vdW is close kin to rev-vdW-DF2, so their agreement shows little, and RPBE has no dispersion, so it binds large fragments too weakly. A star marks what is adsorbed. Each fragment is alone in its cell on a clean face, where a film that grows is crowded and rough. Energies are electronic, with no zero-point energy unless they say so. The slab is Rh72, with its lowest 36 atoms held, in a cell of 1.07 nm² by 25 Å, with a dipole correction. Its k-mesh is 2×2 shifted for structures and 3×3 for energies, which are extrapolated from a Gaussian smearing of 0.2 eV. Each energy had a search for lower electronic states. rev-vdW-DF2's also tested for a magnet, and the other methods have spin only where it found one. Wavenumbers are with the slab held still, so by the reduced mass the stretch of a bond to one of its atoms is too low, by up to about half where that atom is much the lighter. Reactants and products are each at their lowest found, and apart, from runs that aren't among those timed here. Atoms count as bonded within 1.22 times the sum of their covalent radii plus 0.1 Å, and hollows of different stacking aren't told apart.", "search": "The learned potential PET-MAD began 18 scans and 40 guesses with the bonds half made, and refined the lowest, which it also tried at 24 other places. Another learned potential climbed from 32 copies of the lowest tops. DFT tried 1 of the lowest paths, and a lower one may exist. Moves between sites and conformers are taken to be faster than the step. One calculator jumped between all these structures, which is the likely cause of any warning on its trajectory's energy.", "known_errors": ["Against 15 barriers of small molecules on Ru, Rh, Ir and NiAl, derived from measurements (three are those of functionals that match molecular beams, one of them RPBE), the mean absolute error was 0.41 eV (46% of the mean size) in rev-vdW-DF2, 0.50 (55%) in r²SCAN+rVV10, 0.35 (39%) in optB88-vdW and 0.16 (18%) in RPBE. On average rev-vdW-DF2 put the 7 from the gas 0.56 eV (77%) too low, the 5 splittings on the surface 0.29 eV (31%) too low and the 3 recombinations 0.28 eV (22%) too high. In rev-vdW-DF2, 29 differences between them of over 0.2 eV (0.87 on average) were 58% off, and 86% had the right sign. So rev-vdW-DF2 missed our pass mark (0.2 eV and 25%, with differences under 50% off and 85% right in sign). RPBE met it. Trends between faces are barely tested. No measured case had a halogen, a precursor or a large ligand, or was on Mo or a silicide.", "A random 162 steps were searched again on PET-MAD alone, about three times as hard and from another seed. In rev-vdW-DF2 its top was over 0.1 eV lower (about 14% of a typical barrier) in 24, and that much higher in 11. Only 10 of the lower ones were converged saddles that lead to the products, and those were at most 0.5 eV lower.", "As a test of the program alone, VASP made r²SCAN+rVV10 single points on the same structures for 1099 steps of smaller fragments without spin. Its barriers differed from our DFT code's by a mean 0.004 eV (0.6% of their mean size), and by at most 0.03."], "outcome": "The top is a saddle that was converged on DFT's forces, with a negative curvature along its mode. DFT relaxations from its two sides gave the structures before and after it. Those could stop at 0.05 eV/Å, so either may be a shelf and no true minimum.", "top_above_the_reactants_eV": {"rev-vdW-DF2": 0.01, "r²SCAN+rVV10": 0.01, "optB88-vdW": 0.01, "RPBE": 0.01, "range": "0.00 eV, of values near zero (0.00 eV without RPBE)"}, "reaction_energy_eV": {"rev-vdW-DF2": -0.93, "r²SCAN+rVV10": -1.12, "optB88-vdW": -0.81, "RPBE": -0.78, "range": "0.34 eV, 37% of their mean size (0.31 eV without RPBE)", "signs": "agree"}, "rates": {"about": "By transition-state theory, at kT/h over the highest in free energy of the top and the two sides, with no tunnelling, diffusion or count of equivalent paths. Where two fragments meet, a constant is per site, and is to be multiplied by both coverages. The adsorbate's atoms vibrate harmonically on a rigid slab, with imaginary modes and those under 50 cm⁻¹ raised to that, which understates the entropy of what is loosely bound.", "°C": [200, 300, 400], "forward": {"rev-vdW-DF2_zero_point_change_to_the_top_eV": -0.01, "rev-vdW-DF2_prefactor_over_the_top_at_300_°C_per_s": "1.8e+12", "log10_rate_constant_per_s": {"rev-vdW-DF2": [12.2, 12.2, 12.2], "r²SCAN+rVV10": [12.2, 12.2, 12.2], "optB88-vdW": [12.2, 12.2, 12.3], "RPBE": [12.2, 12.2, 12.2], "range": [0.0, 0.0, 0.1], "range_without_RPBE": [0.0, 0.0, 0.1]}}, "backward": {"rev-vdW-DF2_zero_point_change_to_the_top_eV": 0.02, "rev-vdW-DF2_prefactor_over_the_top_at_300_°C_per_s": "3.4e+12", "log10_rate_constant_per_s": {"rev-vdW-DF2": [2.3, 4.1, 5.4], "r²SCAN+rVV10": [0.2, 2.4, 3.9], "optB88-vdW": [3.6, 5.2, 6.3], "RPBE": [3.8, 5.3, 6.4], "range": [3.6, 2.9, 2.5], "range_without_RPBE": [3.4, 2.8, 2.4]}}}, "in_rev-vdW-DF2": {"apart": {"SiHCl2*": "Cl to 1 Rh (×2); Si to 3 Rh", "Cl*": "Cl to 2 Rh", "SiHCl*": "Si to 4 Rh; H to 3 Rh"}, "along_the_path": {"before": {"eV_against_the_top_on_the_structures_mesh": 0.0, "parting_Cl1–Si2_Å": 2.26, "bonded": "Cl to 1 Rh (×2); Si to 3 Rh"}, "top": {"eV_against_the_top_on_the_structures_mesh": 0.0, "parting_Cl1–Si2_Å": 2.39, "bonded": "Cl to 1 Rh (×2); Si to 3 Rh"}, "after": {"eV_against_the_top_on_the_structures_mesh": -0.51, "parting_Cl1–Si2_Å": 3.38, "bonded": "Cl to 2 Rh; Si to 3 Rh; Cl to 1 Rh"}}, "at_the_top": {"bonds_to_the_slab_Å": {"Cl1–Rh(s)": [2.39], "Si2–Rh(s)": [2.37, 2.37, 2.47], "Cl4–Rh(s)": [2.44]}, "own_bonds_Å": {"Cl1–Si2": 2.39, "Si2–H3": 1.49, "Si2–Cl4": 2.24}, "bader_charge_e": 0.15, "bader_charges_e": {"Cl1": -0.52, "Si2": 1.84, "H3": -0.59, "Cl4": -0.59}, "work_function_eV": {"clean": 5.15, "with_it": 5.26}, "d_band_centre_of_the_bonded_atoms_when_clean_eV": -1.69, "largest_move_of_a_slab_atom_Å": 0.12, "wavenumbers_cm-1": "45i 41 55 111 171 187 278 301 351 649 688 2143", "structure_Å": "Cl1 0.00 0.00 2.41; Si2 0.58 -2.14 1.51; H3 -0.19 -2.88 2.55; Cl4 2.58 -2.25 2.51; Rh(s) 0.39 -0.27 0.07; Rh(s) 0.06 -2.93 -0.66; Rh(s) 2.59 -2.08 0.08"}}, "run_times": ["a search for a fragment's poses with the learned potential PET-MAD (76 atoms): 862 s on 16 vCPUs (AMD EPYC).", "a search for a step's saddles with the learned potential PET-MAD (76 atoms): 2,329 s on 16 vCPUs (Intel Xeon).", "rev-vdW-DF2 search for a saddle and its ends in our DFT code, with the learned potential PET-MAD choosing the steps, 2 runs (76 atoms): 307 to 341 s each on 16 vCPUs (AMD EPYC, Intel Xeon).", "rev-vdW-DF2 relaxation of a slab in our DFT code (72 atoms): 34 s on 16 vCPUs (AMD EPYC).", "rev-vdW-DF2 single point on a slab in our DFT code, with a search for lower electronic states, 3 runs (72 to 76 atoms): 25 to 363 s each on 16 vCPUs (AMD EPYC).", "r²SCAN+rVV10 single point on a slab in our DFT code, with a search for lower electronic states, 2 runs (72 to 76 atoms): 122 to 170 s each on 16 vCPUs (AMD EPYC).", "optB88-vdW single point on a slab in our DFT code, with a search for lower electronic states, 2 runs (72 to 76 atoms): 38 to 59 s each on 16 vCPUs (AMD EPYC).", "RPBE single point on a slab in our DFT code, with a search for lower electronic states, 2 runs (72 to 76 atoms): 29 to 63 s each on 16 vCPUs (AMD EPYC, Intel Xeon).", "searches for saddles and their ends with a learned potential, and not DFT (76 atoms): 19 s on one shared H100.", "rev-vdW-DF2 force constants of an adsorbate by finite differences in our DFT code (76 atoms): 1,195 s on 16 vCPUs (Intel Xeon)."]}